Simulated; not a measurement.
{"formula": "FeGeSbO6", "space_group": "P-31c", "property": "Bader charges", "method": {"name": "r²SCAN+U (U = 2.5 eV on Fe), with Bader's analysis of the density", "program": "our DFT code", "known_error": "In our tests on over 100 crystals, our DFT code's and VASP's mean charges of an element differed by 0.01 e in the median, and by about 0.3 e at most, in perchlorates, where our DFT code's match a calculation with all the electrons."}, "notes": ["A Bader charge is not an oxidation state: in a salt it's usually smaller, and in an alloy it also counts how the atoms share the space.", "Our own script averages the atoms' charges, and gives any maximum of the density on a bond between two like atoms of a non-metal or metalloid to those atoms.", "The values leave out spin–orbit coupling.", "The remaining notes are on the crystal's structure and ground state.", "In our tests on oxides, the gap in r²SCAN with a U missed measured ones by 0.5 eV on average, and was about as often too wide as too narrow.", "r²SCAN+U can choose the wrong magnetic order, or give one to a crystal that really has none."], "caution": "The crystal's structure or ground state is in some doubt; see the notes after the results.", "structure": {"cell": {"a": 4.989, "c": 8.764}, "sites": [["Fe", "2b", 0, 0, 0], ["Ge", "2c", "1/3", "2/3", 0.25], ["Sb", "2d", "2/3", "1/3", 0.25], ["O", "12i", 0.013, 0.3519, 0.1309]], "relaxed_in": "r²SCAN+U (U = 2.5 eV on Fe)", "starting_structure": "a calculated one from the Alexandria database"}, "values": {"mean_charges_e": {"Fe": 2.02, "Ge": 2.53, "Sb": 3.07, "O": -1.27}, "mean_basin_volumes_Å3": {"Fe": 8.0, "Ge": 6.0, "Sb": 8.8, "O": 11.9}}, "ground_state": {"method": "r²SCAN+U", "program": "our DFT code", "energy_above_hull_meV_per_atom": 72, "magnetic_order": "antiferromagnetic"}, "notes_on_the_results": {"notes": ["The remaining notes are on the crystal's structure and ground state.", "Another structure of this formula, one built by analogy with a form of CrGeSbO₆, in space group P4_2nm, lies 63 meV per atom below the crystal."]}, "run_times": {"this_property": ["Our DFT code, r²SCAN+U single point with Bader charges (18 atoms, 320 k-points, spin-polarised): 26 s on 16 vCPUs (AMD EPYC)."]}}